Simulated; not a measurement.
{"stack_from_the_bottom_up": "Mo(110) | Si-terminated CoSi2(111)", "subject": "The electrical resistance and the adhesion of a clean, sharp join of two conductors, as at the floor of a via in a chip's wiring.", "series": ["Sharp joins of CoSi2 and Mo (what changes is their faces or their orientation, and with those the strains of the match)", "Sharp joins with Mo(110) (what changes is the other conductor, and with it the match of the lattices)", "Sharp joins with Si-terminated CoSi2(111) (what changes is the other conductor, and with it the match of the lattices)"], "method": {"structure": "Plane-wave PAW r²SCAN in our DFT code, at 0 K, with a smooth cutoff centred on 510 eV and no spin–orbit coupling. The slab has 170 atoms and 102 Å², with vacuum beyond it and a dipole correction. Its crystals share one plane lattice, at which each bulk was relaxed along the normal. Each lead's outer planes keep that bulk's spacing, and the upper ones move as one block. The rest was relaxed with 8 k-points in the plane and 0.2 eV of Gaussian smearing, without spin.", "search": "The learned potentials PET-MAD-XS and PET-MAD proposed forms, in 360 relaxations and short anneals. Those varied each crystal's translation and twin, and the number of each lead's atoms at its face (by whole formula units), which come from or go to its bulk. 2 of 2 independent searches ended within 0.01 J/m² of PET-MAD's lowest. r²SCAN relaxed 6 forms, and the lowest that kept both leads' crystals whole is given, whose start PET-MAD had put 0.05 J/m² over its own. The faces, their terminations and orientation, and the repeat were chosen, and not searched. The interfaces were kept sharp, so mixing and reaction weren't tried.", "resistance": "Landauer transmission at zero bias between two semi-infinite perfect crystals, from plane-wave PAW DFT in our DFT code, in r²SCAN, PBEsol and LAK (the meta-GGA of Lebeda, Aschebrock and Kümmel), all on one structure. The junction's potential comes from a slab of 317 atoms, with about 15 Å or more of each crystal, k-points that span 38 Å or more, a Gaussian smearing of 0.1 eV and no search for lower electronic states. Each crystal's potential comes from a bulk run of its own. The plane waves fade out smoothly around 510 eV in r²SCAN, 390 eV in PBEsol and 570 eV in LAK. The conductance per area, G, is averaged over the electrons' energies at 300 K, with the atoms at rest, and is summed over 52 inequivalent k-points in r²SCAN, on a fixed mesh of 10×10. With G₁ and G₂ the perfect crystals' ballistic conductances, the specific resistance is 1/G − (1/G₁ + 1/G₂)/2, a formula that takes the arriving electrons' directions to be randomised. 1 fΩ m² is 10⁻¹⁵ Ω m².", "adhesion": "The work of adhesion parts two materials. A bare lead is left with a perfect, pure face, for which any atoms come from or go to its bulk. Each half keeps the stack's plane lattice, and was shaken and relaxed by r²SCAN, with no search for reconstructions. The energies are single points with 18 k-points and 0.15 eV of smearing, extrapolated to none, each with a search for lower electronic states, which tries other magnetic orders in r²SCAN only. PBEsol and RPBE use r²SCAN's structures, scaled evenly to their own mean volume of the two leads."}, "checks_and_errors": {"resistance": "This method missed its lab check. On sharp joins of 27 pairs of elemental metals, the main method differed from the resistances measured in cold, mostly sputtered multilayers by a factor of 1.8 on average, with 16 too high, and several off by over threefold. A magnet counted by a quarter of the sum of its two spins' resistances. Without the 4 pairs that mix most in those samples the mean factor was 1.6. Where two pairs' measurements differ by over 75%, it ordered them rightly 83% of the time. Through a layer of h-BN it was many orders of magnitude under the one measurement, whose transferred sheet may not have been in clean contact. We found no usable measurement for a conducting liner, a residue or a compound's join. As a second code, SIESTA with TBtrans repeated 88 of our smaller junctions in PBEsol, on the same structures and by the same formula. Of those, 53 had a liner or residue, and 81 were drawn at random. It gave no result on 2 more. It hadn't finished 2 more. Our DFT code's whole resistance differed from SIESTA's by a median 1.9%, and by at most 17%.", "adhesion": "Works of adhesion missed our lab check, on 12 similar pairs, nearly all with Cu. Clean cells at 0 K differed from the measurements, most of which were made hot, by 99% of their size on average (10 too high).", "our_tests_of_these_stacks": "In 12 stacks, longer leads with refined k-points moved the resistance by under 4%, but by 9% through graphene. In eight, denser k-points moved the work by under 1%. Relaxing 4 Å more of each lead moved the work by up to 3%, and the resistance by up to 4% in six joins and by 5, 9 and 21% through three crystalline films. In 12 joins drawn at random, a search of twice the effort from another seed found a form over 0.01 J/m² lower once, by 0.02 J/m². Another orientation can change both values far more. ", "limits": "A real join is often rough, mixed or contaminated. A small repeat has no widely spaced misfit dislocations, and fixes the crystals' orientation and strain."}, "layers_in_r²SCAN": {"lower Mo": {"crystal": "bcc", "surface_cells": 15, "principal_strains_in_the_plane_percent": [-1.3, -2.3], "strain_along_the_normal_percent": 1.5}, "upper CoSi2": {"crystal": "fluorite", "surface_cells": 8, "principal_strains_in_the_plane_percent": [2.4, 1.3], "strain_along_the_normal_percent": -1.3, "least_angle_between_its_closest_rows_and_those_of_the_crystal_below_deg": 5}, "atoms_added_to_the_lower_and_the_upper_lead's_perfect_face": [-1, 0]}, "resistance": {"by_method": {"r²SCAN": {"specific_resistance_fOhm_m2": 1.88, "conductance_per_fOhm_m2": 0.343, "perfect_crystal's_ballistic_conductance_per_fOhm_m2": {"lower Mo": 1.21, "upper CoSi2": 0.809}, "percent_of_channels_reflected": {"lower Mo": 71.6, "upper CoSi2": 57.6}, "percent_that_must_reflect_for_want_of_a_channel_at_the_same_wavevector_of_this_cell": {"lower Mo": 33.0, "upper CoSi2": 0.0}, "change_in_the_resistance_on_every_other_k_point_percent": 0.6}, "PBEsol": {"specific_resistance_fOhm_m2": 1.74, "conductance_per_fOhm_m2": 0.3632, "perfect_crystal's_ballistic_conductance_per_fOhm_m2": {"lower Mo": 1.24, "upper CoSi2": 0.821}, "percent_of_channels_reflected": {"lower Mo": 70.7, "upper CoSi2": 55.7}, "percent_that_must_reflect_for_want_of_a_channel_at_the_same_wavevector_of_this_cell": {"lower Mo": 34.0, "upper CoSi2": 0.0}, "change_in_the_resistance_on_every_other_k_point_percent": 0.9}, "LAK": {"specific_resistance_fOhm_m2": 2.02, "conductance_per_fOhm_m2": 0.3251, "perfect_crystal's_ballistic_conductance_per_fOhm_m2": {"lower Mo": 1.17, "upper CoSi2": 0.798}, "percent_of_channels_reflected": {"lower Mo": 72.3, "upper CoSi2": 59.2}, "percent_that_must_reflect_for_want_of_a_channel_at_the_same_wavevector_of_this_cell": {"lower Mo": 32.0, "upper CoSi2": 0.0}, "change_in_the_resistance_on_every_other_k_point_percent": 0.6}}, "range_across_methods_as_percent_of_their_mean": 15.0, "what_it_adds_to_a_via_of_10_by_10_nm_in_r²SCAN_ohm": 18.8, "specific_resistance_if_the_join_scattered_every_electron_at_random_from_r²SCAN's_leads_fOhm_m2": 1.03}, "adhesion": {"lower Mo | upper CoSi2": {"work_of_adhesion_J_m2": {"r²SCAN": 3.63, "PBEsol": 3.83, "RPBE": 3.07}, "work_functions_of_the_parted_faces_in_r²SCAN_eV": {"lower half": 4.66, "upper half": 5.11}}}, "other_low_forms": [{"r²SCAN_energy_over_the_given_form_J_m2": 0.02, "atoms_added_to_the_lower_and_the_upper_lead's_perfect_face": [0, 0], "r²SCAN_specific_resistance_fOhm_m2": 1.65}], "with_copper_for_comparison": {"Cu(111) | Mo(110)": {"specific_resistance_fOhm_m2": {"r²SCAN": 1.46, "PBEsol": 1.39, "LAK": 1.53}, "work_of_adhesion_J_m2": {"r²SCAN": 3.58, "PBEsol": 3.82, "RPBE": 2.85}}, "Cu(111) | Si-terminated CoSi2(111)": {"specific_resistance_fOhm_m2": {"r²SCAN": 1.72, "PBEsol": 1.65, "LAK": 1.78}, "work_of_adhesion_J_m2": {"r²SCAN": 2.65, "PBEsol": 2.8, "RPBE": 1.95}}}, "bonds_and_charges_in_r²SCAN": {"lower Mo | upper CoSi2": {"about": "The upper CoSi2's first layer here also takes in atoms from beneath its outermost ones, and the spacing counts from the mean height of them all.", "their_ranges_of_heights_A": [0.64, 2.18], "pairs_of_the_two_materials": {"Mo-Si": {"shortest_A": 2.4, "within_3.07_A": {"per_nm2": 32.5, "mean_A": 2.7}}, "Mo-Co": {"shortest_A": 2.64, "within_3.3_A": {"per_nm2": 17.7, "mean_A": 2.9}}}, "atoms_at_the_interface": {"lower Mo": {"Mo": {"atoms": 14, "mean_bader_charge_e": 0.15}}, "upper CoSi2": {"Si": {"atoms": 8, "mean_bader_charge_e": 0.05}}}}, "the leads' deeper relaxed planes": {"lower Mo": {"Mo": {"atoms": 30, "mean_bader_charge_e": 0.03}}, "upper CoSi2": {"Si": {"atoms": 24, "mean_bader_charge_e": 0.53}, "Co": {"atoms": 8, "mean_bader_charge_e": -1.08}}}, "net_bader_charge_e_per_nm2": {"lower Mo": 2.6, "upper CoSi2": -2.6}}, "notes": ["In DFT's relaxation some atoms moved beyond the bounds that the search had kept, so a layer is partly rebuilt or mixed."], "structure": {"about": "The relaxed slab. Its first 30 atoms and its next 48 are perfect crystal, which the lower and the upper lead continue.", "cell_A": [[10.1375, 0.0, 0.0], [1.5512, 10.0176, 0.0], [0.0, 0.0, 35.0]], "atoms_A": [["Mo", 4.675, 4.007, 8.762], ["Mo", 4.413, 6.678, 8.762], ["Mo", 4.151, 9.35, 8.762], ["Mo", 2.338, 2.004, 8.762], ["Mo", 2.076, 4.675, 8.762], ["Mo", 1.813, 7.346, 8.762], ["Mo", 0.0, 0.0, 8.762], ["Mo", 9.875, 2.671, 8.762], ["Mo", 9.613, 5.343, 8.762], ["Mo", 9.351, 8.014, 8.762], ["Mo", 7.538, 0.668, 8.762], ["Mo", 7.275, 3.339, 8.762], ["Mo", 7.013, 6.011, 8.762], ["Mo", 6.751, 8.682, 8.762], ["Mo", 4.938, 1.336, 8.762], ["Mo", 5.844, 5.009, 6.5], ["Mo", 5.582, 7.68, 6.5], ["Mo", 3.769, 0.334, 6.5], ["Mo", 3.507, 3.005, 6.5], ["Mo", 3.244, 5.677, 6.5], ["Mo", 2.982, 8.348, 6.5], ["Mo", 1.169, 1.002, 6.5], ["Mo", 0.907, 3.673, 6.5], ["Mo", 10.782, 6.344, 6.5], ["Mo", 10.52, 9.016, 6.5], ["Mo", 8.706, 1.67, 6.5], ["Mo", 8.444, 4.341, 6.5], ["Mo", 8.182, 7.012, 6.5], ["Mo", 7.92, 9.684, 6.5], ["Mo", 6.107, 2.337, 6.5], ["Si", 4.1, 9.398, 23.446], ["Si", 9.079, 0.633, 23.446], ["Si", 5.471, 1.885, 23.446], ["Si", 1.863, 3.137, 23.446], ["Si", 8.393, 4.39, 23.446], ["Si", 4.785, 5.642, 23.446], ["Si", 1.178, 6.894, 23.446], ["Si", 7.708, 8.146, 23.446], ["Co", 3.35, 7.317, 24.174], ["Co", 9.88, 8.569, 24.174], ["Co", 6.272, 9.821, 24.174], ["Co", 1.113, 1.056, 24.174], ["Co", 7.643, 2.308, 24.174], ["Co", 4.035, 3.56, 24.174], ["Co", 10.565, 4.812, 24.174], ["Co", 6.958, 6.064, 24.174], ["Si", 1.914, 8.991, 24.903], ["Si", 6.893, 0.226, 24.903], ["Si", 3.285, 1.478, 24.903], ["Si", 9.815, 2.73, 24.903], ["Si", 6.208, 3.983, 24.903], ["Si", 2.6, 5.235, 24.903], ["Si", 9.13, 6.487, 24.903], ["Si", 5.522, 7.739, 24.903], ["Si", 6.27, 9.824, 26.475], ["Si", 1.111, 1.058, 26.475], ["Si", 7.641, 2.311, 26.475], ["Si", 4.033, 3.563, 26.475], ["Si", 10.563, 4.815, 26.475], ["Si", 6.955, 6.067, 26.475], ["Si", 3.348, 7.319, 26.475], ["Si", 9.877, 8.572, 26.475], ["Co", 5.52, 7.742, 27.204], ["Co", 1.912, 8.994, 27.204], ["Co", 6.891, 0.229, 27.204], ["Co", 3.283, 1.481, 27.204], ["Co", 9.813, 2.733, 27.204], ["Co", 6.205, 3.985, 27.204], ["Co", 2.598, 5.238, 27.204], ["Co", 9.127, 6.49, 27.204], ["Si", 4.084, 9.417, 27.932], ["Si", 9.063, 0.651, 27.932], ["Si", 5.455, 1.904, 27.932], ["Si", 1.848, 3.156, 27.932], ["Si", 8.377, 4.408, 27.932], ["Si", 4.77, 5.66, 27.932], ["Si", 1.162, 6.912, 27.932], ["Si", 7.692, 8.165, 27.932], ["Mo", 0.856, 3.562, 15.51], ["Mo", 10.799, 6.356, 15.615], ["Mo", 10.686, 9.171, 15.412], ["Mo", 8.824, 1.699, 15.51], ["Mo", 8.422, 4.367, 16.023], ["Mo", 8.242, 7.076, 15.517], ["Mo", 7.963, 9.689, 15.518], ["Mo", 6.094, 2.323, 15.611], ["Mo", 5.771, 4.958, 15.517], ["Mo", 5.568, 7.694, 15.669], ["Mo", 3.728, 0.319, 15.384], ["Mo", 3.328, 2.864, 15.413], ["Mo", 3.23, 5.634, 15.518], ["Mo", 3.003, 8.387, 15.382], ["Mo", 2.313, 1.994, 13.175], ["Mo", 2.074, 4.691, 13.279], ["Mo", 1.823, 7.337, 13.27], ["Mo", 0.014, 0.02, 13.174], ["Mo", 9.866, 2.683, 13.294], ["Mo", 9.618, 5.344, 13.39], ["Mo", 9.367, 8.026, 13.277], ["Mo", 7.524, 0.673, 13.277], ["Mo", 7.27, 3.334, 13.391], ["Mo", 7.029, 5.992, 13.367], ["Mo", 6.762, 8.667, 13.271], ["Mo", 4.943, 1.325, 13.268], ["Mo", 4.661, 3.993, 13.276], ["Mo", 4.428, 6.667, 13.269], ["Mo", 4.152, 9.349, 13.207], ["Mo", 3.506, 3.008, 11.008], ["Mo", 3.248, 5.675, 11.026], ["Mo", 2.986, 8.333, 11.0], ["Mo", 1.161, 1.01, 10.982], ["Mo", 0.893, 3.693, 11.015], ["Mo", 10.775, 6.343, 11.036], ["Mo", 10.517, 9.016, 11.009], ["Mo", 8.689, 1.687, 11.015], ["Mo", 8.442, 4.342, 11.061], ["Mo", 8.192, 7.001, 11.044], ["Mo", 7.922, 9.681, 11.026], ["Mo", 6.109, 2.342, 11.034], ["Mo", 5.853, 4.997, 11.045], ["Mo", 5.593, 7.669, 11.038], ["Mo", 3.782, 0.326, 11.0], ["Si", 9.716, 8.446, 17.488], ["Si", 6.254, 9.712, 17.554], ["Si", 1.202, 0.963, 15.462], ["Si", 7.691, 2.309, 17.644], ["Si", 4.192, 3.709, 17.488], ["Si", 10.564, 4.773, 17.644], ["Si", 6.881, 6.163, 17.509], ["Si", 3.468, 7.325, 17.552], ["Co", 9.105, 6.397, 18.056], ["Co", 5.53, 7.738, 18.364], ["Co", 1.864, 8.984, 17.951], ["Co", 6.876, 0.253, 18.049], ["Co", 3.306, 1.534, 17.952], ["Co", 9.872, 2.673, 18.001], ["Co", 6.309, 4.0, 18.056], ["Co", 2.584, 5.263, 18.047], ["Si", 7.71, 8.143, 18.946], ["Si", 4.026, 9.491, 18.823], ["Si", 9.097, 0.612, 18.873], ["Si", 5.426, 1.901, 18.854], ["Si", 1.889, 3.125, 18.873], ["Si", 8.428, 4.357, 18.919], ["Si", 4.796, 5.645, 18.945], ["Si", 1.176, 6.948, 18.854], ["Si", 1.937, 8.994, 20.344], ["Si", 6.93, 0.214, 20.403], ["Si", 3.287, 1.464, 20.345], ["Si", 9.859, 2.689, 20.367], ["Si", 6.241, 3.967, 20.412], ["Si", 2.615, 5.205, 20.402], ["Si", 9.15, 6.46, 20.411], ["Si", 5.55, 7.718, 20.574], ["Co", 1.191, 6.905, 21.106], ["Co", 7.753, 8.152, 21.178], ["Co", 4.095, 9.416, 21.13], ["Co", 9.096, 0.629, 21.147], ["Co", 5.469, 1.883, 21.106], ["Co", 1.878, 3.13, 21.147], ["Co", 8.422, 4.369, 21.15], ["Co", 4.786, 5.609, 21.176], ["Si", 9.925, 8.576, 21.87], ["Si", 6.279, 9.836, 21.873], ["Si", 1.12, 1.062, 21.871], ["Si", 7.649, 2.294, 21.862], ["Si", 4.038, 3.53, 21.87], ["Si", 10.594, 4.817, 21.862], ["Si", 6.986, 6.047, 21.885], ["Si", 3.348, 7.324, 21.873]]}, "run_times": ["r²SCAN relaxation of a bulk crystal, in our DFT code, 2 runs (1 to 3 atoms): 5 s each on 8 vCPUs (AMD EPYC).", "r²SCAN relaxation of the bulk crystals on their common plane lattice, in our DFT code (3 atoms): 78 s on 16 vCPUs (AMD EPYC).", "search for the stack's forms with the learned potentials PET-MAD-XS and PET-MAD, 2 runs (171 atoms): 1,391 to 1,427 s each on 16 vCPUs (AMD EPYC).", "r²SCAN relaxation of the stack, in our DFT code, 6 runs (169 to 174 atoms): 31 to 48 s each on one H200.", "r²SCAN single point of a strained bulk crystal, in our DFT code, 2 runs (1 to 3 atoms): 53 to 78 s each on 16 vCPUs (AMD EPYC).", "r²SCAN single point, in our DFT code, 4 runs (75 to 171 atoms): 31 to 84 s each on one H200.", "r²SCAN relaxation of one of the parted halves, in our DFT code, 2 runs (75 to 96 atoms): 11 to 15 s each on one H200.", "PBEsol relaxation of a bulk crystal, in our DFT code, 2 runs (1 to 3 atoms): 5 to 8 s each on 8 vCPUs (AMD EPYC).", "PBEsol single point, in our DFT code, 3 runs (75 to 170 atoms): 18 to 46 s each on one H200.", "RPBE relaxation of a bulk crystal, in our DFT code, 2 runs (1 to 3 atoms): 5 to 11 s each on 8 vCPUs (AMD EPYC).", "RPBE single point, in our DFT code, 3 runs (75 to 170 atoms): 21 to 56 s each on one H200.", "PBEsol single point of a strained bulk crystal, in our DFT code (1 atoms): 36 s on 16 vCPUs (AMD EPYC).", "RPBE single point of a strained bulk crystal, in our DFT code (1 atoms): 37 s on 16 vCPUs (AMD EPYC).", "r²SCAN transmission in our DFT code, 2 runs (317 to 318 atoms): 180 s each on one H200.", "PBEsol transmission in our DFT code (317 atoms): 133 s on one H200.", "LAK transmission in our DFT code (317 atoms): 196 s on one H200."]}